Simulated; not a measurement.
{"formula": "CoPS3", "space_group": "C2/m", "property": "relaxed structure and ground state", "method": {"name": "MS2", "program": "VASP 6.6.1", "in_general": "The crystal is relaxed with density functional theory in VASP, a plane-wave PAW code, using MS2, a meta-GGA functional, with spin. DFT starts from a learned potential's guess (PET-MAD or PET-OMat) where that lies near the starting structure, and from the starting structure too where the guess goes far. A few collinear magnetic orders are tried wherever a moment survives, and the relaxation keeps the starting symmetry unless such an order lowers it. All this is at 0 K, for perfectly ordered crystals, without zero-point energy, spin–orbit coupling, a Hubbard U or long-range dispersion forces. VASP gives the energies, forces and stresses, and our own optimiser moves the atoms and the cell, with the stress corrected for the finite cutoff. In our tests, runs on one structure settled in states up to 0.17 eV per atom apart, and volumes were up to 8% too small."}, "values": {"volume_Å3_per_atom": 19.1, "density_g_per_cm3": 3.24, "formation_energy_eV_per_atom": -0.356, "band_gap_eV": 0.66, "least_direct_gap_eV": 0.72, "magnetic_order": "antiferromagnetic", "net_spin_moment_μB_per_formula_unit": 0.0, "largest_atomic_spin_moment_μB": 0.87}, "structure": {"cell": {"a": 5.693, "b": 10.121, "c": 6.863, "beta": 104.99}, "sites": [["Co", "4g", 0, 0.1625, 0], ["P", "4i", 0.4398, 0, 0.8394], ["S", "4i", 0.2393, 0, 0.2374], ["S", "8j", 0.2442, 0.1718, 0.7782]], "relaxed_in": "MS2", "starting_structure": "a calculated one from the Materials Project", "before_relaxation": {"space_group": "C2/m", "cell": {"a": 5.77, "b": 9.993, "c": 6.86, "beta": 106.34}, "sites": [["Co", "4g", 0, 0.1667, 0], ["P", "4i", 0.4443, 0, 0.8357], ["S", "4i", 0.2189, 0, 0.2182], ["S", "8j", 0.25, 0.1773, 0.7826]]}}, "notes_on_the_results": {"notes": ["Relaxed CoPS₃: space group C2/m, 10 atoms in the primitive cell, 19.10 Å³ per atom, 3.24 g/cm³", "Neighbours: Co has 6 S (2 at 2.31, 2 at 2.46 and 2 at 2.47 Å) [CoS₆ octahedron, angles 85 to 98°]. P has 3 S (1 at 2.03 and 2 at 2.05 Å) and 1 P at 2.13 Å. S1 has 1 P at 2.03 Å and 2 Co at 2.46 Å. S2 has 1 P at 2.05 Å and 2 Co at 2.31 and 2.47 Å. The shortest Co–Co distance is 3.29 Å.", "The strongest bonds, judged by their lengths, form layers, and the shortest contact between those is P–S at 3.99 Å.", "Formation energy: −0.356 eV per atom, from ferromagnetic fcc Co (space group Fm-3m, not its usual form), black P (space group Cmce; measured enthalpies usually start from red P or else from white P, which lies higher) and orthorhombic S₈ (space group Fddd).", "Magnetism: antiferromagnetic, with no net moment. Spins are opposed in all of the Co–Co pairs at 3.29 Å and in all at 3.35 Å. The moments within atomic spheres, whose radii are about 0.4 of each atom's shortest bond and so grow with it, are Co ±0.87, S2 ±0.03 μB.", "This is the lowest state found from 18 collinear starts. On the structure relaxed from parallel spins, rougher runs with fewer k-points give the states these energies in meV per Co, by the share of Co–Co pairs that are opposed: this order (all at 3.32 Å, all at 3.34 Å and all at 6.87 Å), −9.0; all at 3.32 Å, half at 3.34 Å and none at 6.87 Å, −7.4; all at 3.32 Å, half at 3.34 Å and all at 6.87 Å, −6.9; none at 3.32 Å, all at 3.34 Å and none at 6.87 Å, −6.7; parallel, 0. With each relaxed and with the full k-points, this state lies 9.6 meV per Co below parallel spins. The list leaves out further states, from −6.5 up. In the list, the state at 0 is a metal.", "Band gap (MS2): 0.66 eV, indirect. The least direct gap is 0.72 eV. That is in the zone of the magnetic cell, which is twice as large as the crystal's primitive cell and folds its bands."]}, "run_times": {"this_calculation": ["The learned potential PET-OMat, first guess at the structure, which DFT may not use (10 atoms): 9 s on 4 vCPUs (AMD EPYC).", "VASP, MS2 single point, 2 runs (10 atoms, light settings): 4.6 min (24 k-points, spin-polarised) and 5.2 min (120 k-points) on 4 vCPUs (AMD EPYC).", "VASP, MS2 single point, 20 runs (spin-polarised, light settings): from 8.1 min (10 atoms, 144 k-points) to 55 min (20 atoms, 72 k-points) on 16 vCPUs, summing to 8.0 h.", "The learned potential PET-OMat, finite-difference Hessian to precondition DFT's relaxation, 6 runs: from 9 s to 12 s (both of those: 10 atoms) on 4 vCPUs (AMD EPYC), summing to 62 s.", "VASP, MS2 relaxation, 4 runs (spin-polarised): from 31 min (10 atoms, 48 k-points, 7 steps) to 92 min (10 atoms, 108 k-points, 11 steps) on 16 vCPUs, summing to 4.3 h.", "VASP, MS2 relaxation, 2 runs (spin-polarised): 41 min (20 atoms, 54 k-points, 3 steps) and 49 min (10 atoms, 245 k-points, 5 steps) on 32 vCPUs (AMD EPYC).", "VASP, MS2 single point with band energies (20 atoms, 54 k-points, bands at 209 k-points, spin-polarised): 3.6 h on 16 vCPUs (Intel Xeon).", "Together these used 302 vCPU-hours."]}}